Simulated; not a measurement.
{"formula": "GaAl2Sb3", "space_group": "Cc", "property": "second-order optical susceptibility", "method": {"name": "r²SCAN perturbation theory to third order, for the electrons at low frequency with the ions held, on the structure from r²SCAN+rVV10", "program": "The DFT code, with our own scripts for the figures over directions", "known_error": "In our tests on CdTe, ZnGeP₂, GaAs and ZnO, whose gaps in r²SCAN are under 1.5 eV, the largest entries were 1.2, 1.2, 1.35 and 3.2 times those measured with infrared light (ZnO's by Zu et al., arXiv:2304.14532), and a smaller entry was far rougher."}, "notes": ["The response has local fields but no excitons, and keeps r²SCAN's own gap, which is about 1.3 eV on its k-mesh, though a mesh can miss the band edges.", "d is half of χ⁽²⁾, in Voigt's notation with x along a, y along b and z normal to both. Symmetry, and Kleinman's at low frequency, gives the entries that aren't listed, and all change sign in the inverted crystal.", "A powder's d is Kurtz and Perry's root mean square over orientations, which ignores phase matching. The largest d is a size, without its sign.", "The values leave out spin–orbit coupling.", "The remaining notes are on the crystal's structure and ground state.", "The gap in r²SCAN+rVV10 is typically 20 to 30% too narrow, by our tests.", "With spin–orbit coupling a gap in r²SCAN+rVV10 is usually too narrow, so it needn't be nearer the real one than the gap without."], "structure": {"cell": {"a": 7.518, "b": 13.024, "c": 7.519, "beta": 109.38}, "sites": [["Ga", "4a", 0, 0.0828, 0], ["Al", "4a", -0.0003, 0.2496, 0.5], ["Al", "4a", 0.0005, 0.4165, 1.0003], ["Sb", "4a", 0.1244, 0.0826, 0.3736], ["Sb", "4a", 0.1244, 0.2489, 0.8752], ["Sb", "4a", 0.1266, 0.4166, 0.3756]], "relaxed_in": "r²SCAN+rVV10", "starting_structure": "a calculated one from the Alexandria database"}, "values": {"powder_d_pm_per_V": 91.6, "largest_d_with_pump_and_harmonic_polarised_alike_pm_per_V": 128, "light_polarised_for_that_d": "along z", "d_pm_per_V": {"d33": 128, "d11": -88.0, "d12": 87.7, "d31": -62.6, "d32": -62.2, "d13": 0.23}, "refractive_indices_for_light_polarised": {"along b": 3.383, "at θ = 58° from z and φ = 180° from x": 3.383, "at θ = 32° from z and φ = 0° from x": 3.388}, "miller_ratio_pm_per_V": 0.08}, "ground_state": {"method": "r²SCAN+rVV10", "program": "dft", "energy_above_hull_meV_per_atom": 3, "magnetic_order": "none"}, "notes_on_the_results": {"notes": ["Miller's ratio is the powder's d over the cube of the mean linear susceptibility. The run bounds its own numerical error at 0.24 pm/V in an entry of d."]}, "run_times": {"this_property": ["r²SCAN DFPT Raman tensors and χ⁽²⁾ with their ground state (12 atoms, 3×3×3 k-mesh, 9×9×9 k-mesh for the density and further k-points of its own for the field's response): 21 min on 16 vCPUs (AMD EPYC)."]}}